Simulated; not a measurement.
{"title": "On bare rutile TiO₂(110), PCl₃ hands one Cl to one Ti atom, while the rest of it bonds to an O atom", "sort": "barrier of a ligand's transfer to an oxide", "process": "A model of a step in thermal atomic layer etching. Materials and reagents are varied systematically, so this pair needn't be a known or workable etch.", "equation": "O* + PCl₃ → O–PCl₂* + Cl*", "notation": "A star marks what is bound to the surface. Each gas is the one written molecule, though some would condense or form dimers, as those of Al and Ga do strongly.", "surface": "bare rutile TiO₂(110). The reacting atom is one of the top Ti atoms, chosen for its low coordination. It starts with 5 O as neighbours. Only paths that hand the ligand to that atom were searched.", "series": [{"series": "On oxides, PCl₃ hands one Cl to a metal atom, while the rest of it bonds to an O atom", "what_changes": "the surface", "here": "bare rutile TiO₂(110)"}, {"series": "On the (110) face of a rutile dioxide, PCl₃ hands one Cl to a metal atom, while the rest of it bonds to an O atom", "what_changes": "the compound", "here": "TiO₂"}, {"series": "On bare rutile TiO₂(110), a reagent hands one Cl to one Ti atom, while the rest of it bonds to an O atom", "what_changes": "the reagent", "here": "PCl₃"}], "method": {"slab": "The slab was cut from the bulk crystal, with 3 trilayers, of which the lowest is held. Its back has split water, which stands in for the crystal below. For this record DFT relaxed all but the 54 held atoms of the slab's 126 (Ti₃₆H₁₂O₇₈), in a periodic cell of 10.97 by 10.97 Å at 72° (1.15 nm²) that is 25 Å high.", "dft": "Plane-wave PAW DFT, with a cutoff of 540 eV (around which the plane waves fade out), the Γ point alone, Gaussian smearing of 0.02 eV and a dipole correction. Each gas is one molecule in a box, at the same cutoff. Structures were converged on r²SCAN+rVV10's own forces, to 0.03 eV/Å unless a doubt says otherwise, by our optimiser, in which a learned potential only chooses the next point. Each energy is then a single point with a search for lower electronic states, magnetic ones included. The values in HSE06-D3(BJ), rev-vdW-DF2 and RPBE are such single points on r²SCAN+rVV10's structures, and not those methods' own minima or saddles. RPBE has no dispersion term, so can put a state that dispersion binds, as it does a large adsorbed molecule, far too high.", "search": "Paths were searched with the potential PET-MAD (PET-MAD-S 1.6, learned from r²SCAN without spin), with D3(BJ) added. From 24 choices of reacting atoms it relaxed 370 poses with the bonds half made, tried to climb from 51 of them to saddles, and drove the bonds from 30 other starts, and found 52 paths, repeats included. The choices were of these sorts: P goes to a bridging O that isn't bonded to that Ti atom; P goes to a bridging O of the same Ti atom. One of the lowest paths was then tried in the DFT run that was kept. Each saddle has a negative curvature in DFT, and was followed down on both sides. A lower path, or another reaction altogether, may exist. The chosen path began with the reagent's centre already on the anion, so DFT also sought the way there, by drawing that bond apart.", "zero_point_terms": "They are harmonic, from the vibrations of 12 atoms at and around the reacting bonds, with all the others held.", "warnings": "The optimiser's points go through the program's interface for dynamics, which can warn of a trajectory's energy whenever the search jumps to an unrelated structure. A real change of electronic state at a given structure shows against its single point, and is then listed as a doubt."}, "known_errors": ["This sort of step hasn't been checked against measurements on surfaces.", "A search with twice the effort and another seed led DFT to a highest saddle or a product over 0.1 eV lower in 8 of 28 repeated cases (by up to 1.19 eV), and to another sort of outcome in 3. On bare oxides alone, it found a lower one in 4 of 7. A finer k-mesh changed 14 cases' energies by 0.003 eV on average (0.4% of their mean size), and by at most 0.01.", "Molecules and crystals passed our check of the changes between like cases, against measured or tabulated enthalpies, which include the vibrations that these energies lack. r²SCAN+rVV10's mean errors, with their shares of the enthalpies' mean size, were 0.17 eV (5%) for 19 sublimations of halides, 0.10 eV (9%) for 13 gaseous dimers and adducts, 0.31 eV (33%) for 9 gas reactions that each exchange two to four F for Cl (half of it from InF₃ alone) and 0.33 eV (35%) for 4 reactions that form gaseous acetylacetonates. In the first two groups its values mostly lie above the enthalpies. On r²SCAN+rVV10's structures the four shares were 4, 8, 50 and 52% in HSE06-D3(BJ); 11, 10, 39 and 46% in rev-vdW-DF2; 43, 42, 41 and 53% in RPBE; 4, 5, 35 and 24% in ωB97M-V.", "Energies are electronic ones, extrapolated to no smearing, with no zero-point, thermal or entropy terms and no spin–orbit coupling. They hold for this slab and coverage, and the slab's size wasn't varied for this case.", "Products in which the halogen has also taken the site of one of the surface's O weren't sought, so the series leave out the few that turned up. "], "doubts": ["Some of these results are doubtful; see the notes after them."], "reacting_bonds": {"site_and_mechanism": "P goes to a bridging O of the same Ti atom", "bonds_to_form": ["Cl130–Ti98", "P127–O110"], "bonds_to_break": ["P127–Cl130"], "bonds_free_to_break_or_stay": ["O110–Ti98"]}, "outcome": "One saddle was found on the path.", "values": [{"quantity": "barrier, for a later part of the step", "definition": "The energy of the saddle less that of the path's start.", "eV": {"r²SCAN+rVV10": 0.01, "HSE06-D3(BJ)": -0.01, "rev-vdW-DF2": 0.03, "RPBE": 0.02}, "agreement": "The slab's 3 methods with dispersion lie on both sides of zero, and span 0.04 eV.", "zero_point_term_to_add_eV": {"r²SCAN+rVV10": 0.0}}, {"quantity": "saddle's energy from the gas, for a later part of the step", "definition": "The energy of the saddle less that of the reactants apart. It's negative where the saddle lies below the gas's level.", "eV": {"r²SCAN+rVV10": -0.82, "HSE06-D3(BJ)": -0.65, "rev-vdW-DF2": -0.48, "RPBE": 1.3}, "agreement": "The slab's 3 methods with dispersion agree on the sign, and span 0.34 eV, or 41% of r²SCAN+rVV10's value. RPBE, without dispersion, has the opposite sign to r²SCAN+rVV10.", "zero_point_term_to_add_eV": {"r²SCAN+rVV10": 0.08}}, {"quantity": "reverse barrier, for a part of the step, with further reactions", "definition": "The energy of the saddle less that of the path's end. It isn't that of the equation as written, since other bonds have changed too (in the path's end, Ti99–Cl128, Ti104–P127, O122–P127 and O123–P127 formed, and P127–Cl128 parted).", "eV": {"r²SCAN+rVV10": 0.66, "HSE06-D3(BJ)": 0.82, "rev-vdW-DF2": 0.51, "RPBE": 0.6}, "agreement": "The slab's 3 methods with dispersion span 0.31 eV, or 47% of r²SCAN+rVV10's value.", "zero_point_term_to_add_eV": {"r²SCAN+rVV10": -0.04}}, {"quantity": "largest rise, for a later part of the step", "definition": "Each method's own largest rise from one state to a later one, between the reactants and the products, among the states that it calculated. In r²SCAN+rVV10 it's from the path's start to the saddle.", "eV": {"r²SCAN+rVV10": 0.01, "HSE06-D3(BJ)": 0.0, "rev-vdW-DF2": 0.03, "RPBE": 1.3}, "agreement": "The slab's 3 methods with dispersion span 0.03 eV.", "zero_point_term_to_add_eV": {"r²SCAN+rVV10": 0.0}}, {"quantity": "adsorption energy, with the surface already a radical", "definition": "The energy of the path's start less that of the reactants apart. In that state the surface already has unpaired spins, so the gas isn't merely adsorbed. Only places near the reacting sites were searched.", "eV": {"r²SCAN+rVV10": -0.84, "HSE06-D3(BJ)": -0.65, "rev-vdW-DF2": -0.51, "RPBE": 1.27}, "agreement": "The slab's 3 methods with dispersion agree on the sign, and span 0.33 eV, or 39% of r²SCAN+rVV10's value. RPBE, without dispersion, has the opposite sign to r²SCAN+rVV10.", "zero_point_term_to_add_eV": {"r²SCAN+rVV10": 0.08}}, {"quantity": "reaction energy, with further reactions", "definition": "The energy of the path's end less that of the reactants apart. It's negative where the step releases energy. The product is the minimum in which this path ends, and may not be the lowest. It isn't that of the equation as written, since other bonds have changed too (in the path's end, Ti99–Cl128, Ti104–P127, O122–P127 and O123–P127 formed, and P127–Cl128 parted).", "eV": {"r²SCAN+rVV10": -1.49, "HSE06-D3(BJ)": -1.47, "rev-vdW-DF2": -0.99, "RPBE": 0.7}, "agreement": "The slab's 3 methods with dispersion agree on the sign, and span 0.50 eV, or 34% of r²SCAN+rVV10's value. RPBE, without dispersion, has the opposite sign to r²SCAN+rVV10.", "zero_point_term_to_add_eV": {"r²SCAN+rVV10": 0.12}}, {"quantity": "reaction energy to the lowest product found", "definition": "The same equation's energy, to the lowest product of a separate search over sites and conformers, which a learned potential proposed and DFT relaxed. No path to that product was calculated. This case's series take this value. Its route or site: P goes to a bridging O that isn't bonded to that Ti atom. In it Ti98 is bonded to O119, O118, O110, O109, Cl129 and O86; O122 is bonded to P127, Ti104 and Ti103; P127 is bonded to O122, Cl128 and Cl130; Cl129 is bonded to Ti98.", "eV": {"r²SCAN+rVV10": -2.09, "HSE06-D3(BJ)": -2.26, "rev-vdW-DF2": -1.82, "RPBE": -0.54}, "agreement": "The slab's 3 methods with dispersion agree on the sign, and span 0.44 eV, or 21% of r²SCAN+rVV10's value. RPBE, without dispersion, has the same sign as r²SCAN+rVV10."}], "rate_constants": {"about": "log₁₀ of rates in s⁻¹ over one saddle at one site, by harmonic transition-state theory. Each takes its method's energies, and r²SCAN+rVV10's quantum vibrations of the atoms that the zero-point terms cover, with those under 50 cm⁻¹ raised to that. The spread is that of the methods with dispersion. It isn't the whole error, since tunnelling, other paths, anharmonic motion and the other atoms' entropy are left out. None is given where a barrier is too low for the theory, or from a molecule that the method binds by under 3kT. They haven't been checked against measurements, and aren't rates of growth or etching.", "tables": [{"of": "From the gas over the saddle. It's for a free site and an ideal gas at 1 Torr, and holds while adsorbed molecules mostly desorb again. None is given where they would mostly fill the site. That saddle is only a later part's, and an earlier one may lie higher.", "rates": [{"celsius": 150, "log10_per_second": {"r²SCAN+rVV10": null, "HSE06-D3(BJ)": null, "rev-vdW-DF2": 3.0, "RPBE": -18.2}}, {"celsius": 250, "log10_per_second": {"r²SCAN+rVV10": null, "HSE06-D3(BJ)": 3.7, "rev-vdW-DF2": 2.1, "RPBE": -15.0}}, {"celsius": 350, "log10_per_second": {"r²SCAN+rVV10": 4.3, "HSE06-D3(BJ)": 2.9, "rev-vdW-DF2": 1.5, "RPBE": -12.8}, "spread_in_decades": 2.8}]}]}, "notes": ["Where two minima follow each other on the path, the saddle between them wasn't located. They can differ in conformation or in bonding.", "HSE06-D3(BJ)'s values are less sure, since the program warned of the path's start, the saddle, intermediate 1 and the path's end (gap may close, unstable filling, unconfirmed state).", "rev-vdW-DF2's values are less sure, since the program warned of the path's start, the saddle, intermediate 1 and the path's end (unconfirmed state, changed order).", "RPBE's values are less sure, since the program warned of the path's start, the saddle, intermediate 1 and the path's end (unconfirmed state, changed order)."], "states": {"about": "All of these are r²SCAN+rVV10's, unless a key names another method. An atom's number is its place in the cell, and a bonded neighbour is any atom within about 1.3 times the sum of the covalent radii, which at a saddle can be a mere contact. Energies count from the surface before the step, with any arriving gas far away. An imaginary wavenumber is from DFT's curvature along a direction that the optimiser's model gave, so its size is a lower limit. Atoms' moments are Hirshfeld's. A slab's gap and edges are those of the whole thin slab at its k-points, surface states and underside included, so they aren't the material's own. Where a molecule has no bound empty level, its LUMO is a state of its box. The dipole is the whole cell's, and is positive where its positive end is on top. A bond is called parted once it's over a fifth longer than at first, so its atoms can still be bonded neighbours.", "in_order": [{"state": "the surface before the step", "is": "a minimum", "lengths_Å": {"O110–Ti98": 1.94}, "bonded_neighbours_Å": {"Ti98": "O86 1.79, O110 1.94, O109 1.94, O119 1.94, O118 1.94", "O110": "Ti98 1.94, Ti99 1.94, Ti104 2.03"}, "bader_charges_e": {"Ti98": 2.33, "O110": -1.21}, "gap_eV": {"r²SCAN+rVV10": 2.27, "HSE06-D3(BJ)": 3.43}, "band_edges_from_the_vacuum_eV": {"r²SCAN+rVV10": {"highest_filled": -7.53, "lowest_empty": -5.25}, "HSE06-D3(BJ)": {"highest_filled": -8.27, "lowest_empty": -4.84}}, "dipole_e_Å": -0.51}, {"state": "the arriving gas", "is": "a molecule of PCl₃", "lengths_Å": {"P127–Cl130": 2.06}, "bonded_neighbours_Å": {"P127": "Cl129 2.06, Cl128 2.06, Cl130 2.06", "Cl130": "P127 2.06"}, "bader_charges_e": {"P127": 1.64, "Cl130": -0.55}, "homo_lumo_gap_eV": {"r²SCAN+rVV10": 5.21, "HSE06-D3(BJ)": 6.04}}, {"state": "the path's start", "is": "a minimum", "energy_eV": -0.84, "lengths_Å": {"Cl130–Ti98": 2.5, "P127–O110": 1.73, "P127–Cl130": 2.36, "O110–Ti98": 2.09}, "bonded_neighbours_Å": {"Ti98": "O86 1.87, O118 1.87, O119 1.93, O109 1.97, O110 2.09, Cl130 2.50", "O110": "P127 1.73, Ti98 2.09, Ti99 2.10, Ti104 2.28", "P127": "O122 1.62, O123 1.63, O110 1.73, Cl129 2.06, Cl128 2.36, Cl130 2.36, Ti104 2.57", "Cl130": "P127 2.36, Ti98 2.50"}, "bader_charges_e": {"Ti98": 2.32, "O110": -1.4, "P127": 3.15, "Cl130": -0.51, "sum over the atoms from the gas": 1.6}, "moments_muB": {"cell": 2.0, "Ti98": 0.04}, "gap_eV": {"r²SCAN+rVV10": 0.01, "HSE06-D3(BJ)": 0.02}, "dipole_e_Å": -0.54, "other_bonds_since_the_reactants": "Ti99–Cl128, Ti104–P127, O122–P127 and O123–P127 formed"}, {"state": "the saddle", "is": "a saddle", "energy_eV": -0.82, "lengths_Å": {"Cl130–Ti98": 2.38, "P127–O110": 1.71, "P127–Cl130": 2.64, "O110–Ti98": 2.14}, "angles_deg": {"P127–Cl130–Ti98": 81, "O110–Ti98–Cl130": 79, "Cl130–P127–O110": 80, "Ti98–O110–P127": 116}, "imaginary_wavenumber_per_cm": 72, "bonded_neighbours_Å": {"Ti98": "O118 1.85, O119 1.93, O86 1.93, O109 1.97, O110 2.14, Cl130 2.38", "O110": "P127 1.71, Ti99 2.09, Ti98 2.14, Ti104 2.28", "P127": "O123 1.59, O122 1.62, O110 1.71, Cl129 2.05, Cl128 2.32, Cl130 2.64, Ti104 2.55", "Cl130": "Ti98 2.38, P127 2.64"}, "bader_charges_e": {"Ti98": 2.32, "O110": -1.41, "P127": 3.22, "Cl130": -0.55, "sum over the atoms from the gas": 1.65}, "moments_muB": {"cell": 2.0, "Ti98": 0.04}, "gap_eV": {"r²SCAN+rVV10": 0.02, "HSE06-D3(BJ)": 0.03}, "dipole_e_Å": -0.52, "other_bonds_since_the_reactants": "Ti99–Cl128, Ti104–P127, O122–P127 and O123–P127 formed, and Ti103–O122 parted"}, {"state": "intermediate 1", "is": "a minimum", "energy_eV": -0.85, "lengths_Å": {"Cl130–Ti98": 2.28, "P127–O110": 1.67, "P127–Cl130": 3.08, "O110–Ti98": 2.18}, "bonded_neighbours_Å": {"Ti98": "O118 1.85, O119 1.94, O109 1.95, O86 2.05, O110 2.18, Cl130 2.28", "O110": "P127 1.67, Ti99 2.11, Ti98 2.18, Ti104 2.32", "P127": "O123 1.56, O122 1.60, O110 1.67, Cl129 2.02, Cl128 2.37, Ti104 2.53", "Cl130": "Ti98 2.28"}, "bader_charges_e": {"Ti98": 2.31, "O110": -1.44, "P127": 3.34, "Cl130": -0.56, "sum over the atoms from the gas": 1.74}, "moments_muB": {"cell": 2.0, "Ti98": 0.02}, "gap_eV": {"r²SCAN+rVV10": 0.02, "HSE06-D3(BJ)": 0.06}, "dipole_e_Å": -0.46, "other_bonds_since_the_reactants": "Ti99–Cl128, Ti104–P127, O122–P127 and O123–P127 formed, and Ti103–O122 and Ti104–O123 parted"}, {"state": "the path's end", "is": "a minimum", "energy_eV": -1.49, "lengths_Å": {"Cl130–Ti98": 2.24, "P127–O110": 1.56, "P127–Cl130": 3.55, "O110–Ti98": 2.14}, "bonded_neighbours_Å": {"Ti98": "O118 1.86, O109 1.93, O119 1.93, O110 2.14, O86 2.19, Cl130 2.24", "O110": "P127 1.56, Ti99 2.14, Ti98 2.14", "P127": "O123 1.52, O122 1.52, O110 1.56, Cl129 1.97, Ti104 2.88", "Cl130": "Ti98 2.24"}, "bader_charges_e": {"Ti98": 2.3, "O110": -1.51, "P127": 3.71, "Cl130": -0.53, "sum over the atoms from the gas": 2.03}, "moments_muB": {"cell": 2.0, "Ti98": 0.01}, "gap_eV": {"r²SCAN+rVV10": 0.04, "HSE06-D3(BJ)": 0.27}, "dipole_e_Å": -0.41, "other_bonds_since_the_reactants": "O74–Ti104, Ti99–Cl128, Ti104–P127, O122–P127 and O123–P127 formed, and O86–Ti98, O87–Ti99, Ti104–O110, Ti104–O122, Ti104–O123 and P127–Cl128 parted"}]}, "structures": {"about": "Positions in Å of the reacting groups and the atoms that hold them, with the vacuum along +z. The minima and saddles are r²SCAN+rVV10's. The slab is periodic in its plane, so two bonded atoms may be printed a cell apart.", "the path's start": "O86 2.39 1.75 12.91; Ti98 2.39 1.62 14.77; Ti99 4.89 3.45 14.77; Ti104 1.53 5.41 14.43; O109 0.43 1.81 14.84; O110 2.83 3.64 15.07; O118 1.91 -0.18 14.98; O119 4.31 1.61 14.89; O122 0.82 4.34 16.06; O123 2.77 5.77 16.06; P127 2.35 4.29 16.60; Cl128 4.58 3.83 17.22; Cl129 1.96 4.82 18.55; Cl130 2.12 2.03 17.22", "the saddle": "O86 2.39 1.76 12.92; Ti98 2.39 1.59 14.85; Ti99 4.89 3.44 14.76; Ti104 1.53 5.40 14.42; O109 0.43 1.81 14.84; O110 2.85 3.66 15.10; O118 1.91 -0.20 14.92; O119 4.32 1.62 14.88; O122 0.86 4.35 16.07; O123 2.79 5.83 16.08; P127 2.39 4.37 16.59; Cl128 4.54 3.81 17.24; Cl129 1.96 4.72 18.56; Cl130 2.15 1.81 17.21", "the path's end": "O86 2.37 1.75 12.94; Ti98 2.40 1.52 15.12; Ti99 4.98 3.41 15.12; Ti104 1.32 5.70 13.81; O109 0.50 1.80 14.98; O110 2.88 3.56 15.51; O118 1.91 -0.25 14.81; O119 4.31 1.62 14.85; O122 0.65 4.48 15.99; O123 2.69 5.97 15.99; P127 2.11 4.62 16.36; Cl128 5.29 3.36 17.33; Cl129 2.28 4.38 18.31; Cl130 2.36 1.21 17.33"}, "notes_on_the_results": {"doubts": ["Binding on this face swings with the number of layers. On the bare slab, split water is bound about 0.1 eV (8%) more strongly than the mean for six and seven layers, and NH₃ within 2% of it. The slab's highest filled level lies in its lower half, about 0.3 eV inside the upper half's gap.", "In the path's start the surface's own atoms have moments of 2.0 μB in all, where they had almost none. So an electron has already passed, or a bond has opened, and any value that counts from that state isn't from the unreacted gas.", "By the path's end, Ti99–Cl128, Ti104–P127, O122–P127 and O123–P127 formed, and P127–Cl128 parted too. The equation doesn't show that, and the energies include it.", "The total spin changes between the reactants apart and the path's start. The crossing between the spin states wasn't calculated, and may lie higher or slow the step.", "The highest saddle lies 1.5 eV above the top of the potential's best path. Either the potential is that far off here, or DFT has lost a lower route.", "The bond P127–O110 is already made at the path's start, so the reagent is chemically bound there. No saddle was located for that bond's forming.", "In the path's start, the saddle, intermediate 1 and the path's end the gap has closed, or nearly, so electrons have probably moved in a way that this functional and cell describe poorly.", "By the saddle, Ti99–Cl128, Ti104–P127, O122–P127 and O123–P127 formed too. The equation doesn't show that, so the barrier may be partly another reaction's.", "The program warned of the electronic state or energy of the path's start (unconfirmed state).", "The program warned of the electronic state or energy of the saddle (unconfirmed state).", "The program warned of the electronic state or energy of intermediate 1 (unconfirmed state).", "The program warned of the electronic state or energy of the path's end (changed order, unconfirmed state)."]}, "run_times": ["search for a molecule's low forms with the learned potential OrbMol-v2 (4 atoms): 13 s on 8 vCPUs (Intel Xeon).", "search for the step's paths with the learned potential PET-MAD and D3(BJ), 2 runs (130 atoms): 3,998 to 6,011 s each on 16 vCPUs (AMD EPYC).", "r²SCAN+rVV10 relaxation, with the learned potential PET-MAD choosing the steps, 8 runs (126 to 130 atoms): 41 to 781 s each on 16 vCPUs (AMD EPYC, Intel Xeon, Intel Xeon 6975P-C).", "r²SCAN+rVV10 single point, with a search for lower electronic states, 15 runs (126 to 130 atoms): 91 to 984 s each on 16 vCPUs (AMD EPYC, AMD EPYC 9755, Intel Xeon, Intel Xeon 6975P-C).", "r²SCAN+rVV10 relaxation of a molecule in the DFT code, with the learned potential PET-MAD choosing the steps (4 atoms): 23 s on 8 vCPUs (AMD EPYC).", "r²SCAN+rVV10 single point of a molecule in the DFT code, with a search for lower electronic states (4 atoms): 28 s on 8 vCPUs (AMD EPYC).", "r²SCAN+rVV10 search for saddles and their ends in the DFT code, with the learned potential PET-MAD choosing the steps, 4 runs (130 atoms): 434 to 4,011 s each on 16 vCPUs (AMD EPYC, AMD EPYC 9755, Intel Xeon, Intel Xeon 6975P-C).", "search for the lowest product with the learned potential PET-MAD and D3(BJ) (130 atoms): 520 s on 16 vCPUs (AMD EPYC).", "rev-vdW-DF2 single point of a molecule in the DFT code, with a search for lower electronic states (4 atoms): 19 s on 8 vCPUs (Intel Xeon).", "RPBE single point of a molecule in the DFT code, with a search for lower electronic states (4 atoms): 11 s on 8 vCPUs (Intel Xeon).", "HSE06-D3(BJ) single point of a molecule in the DFT code, with a search for lower electronic states (4 atoms): 16 s on 8 vCPUs (AMD EPYC).", "ωB97M-V single point of a molecule in the DFT code, with a search for lower electronic states (4 atoms): 55 s on 8 vCPUs (Intel Xeon).", "rev-vdW-DF2 single point, with a search for lower electronic states, 3 runs (126 to 130 atoms): 50 to 378 s each on 16 vCPUs (AMD EPYC, Intel Xeon 6975P-C).", "RPBE single point, with a search for lower electronic states, 3 runs (126 to 130 atoms): 32 to 245 s each on 16 vCPUs (AMD EPYC, Intel Xeon 6975P-C).", "HSE06-D3(BJ) single point, with a search for lower electronic states, 3 runs (126 to 130 atoms): 22 to 81 s each on one H100.", "ωB97M-V single point, with a search for lower electronic states, 2 runs (126 to 130 atoms): 29 to 31 s each on one H100.", "r²SCAN+rVV10 force constants by finite differences in the DFT code, 8 runs (126 to 130 atoms): 282 to 2,047 s each on 16 vCPUs (AMD EPYC, Intel Xeon 6975P-C).", "r²SCAN+rVV10 force constants by finite differences in the DFT code (4 atoms): 55 s on 8 vCPUs (AMD EPYC).", "rev-vdW-DF2 single points on 4 structures in the DFT code, with a search for lower electronic states (130 atoms): 1,356 s on 16 vCPUs (AMD EPYC).", "RPBE single points on 4 structures in the DFT code, with a search for lower electronic states (130 atoms): 1,221 s on 16 vCPUs (Intel Xeon 6975P-C).", "HSE06-D3(BJ) single points on 4 structures in the DFT code, with a search for lower electronic states (130 atoms): 219 s on one H100."]}